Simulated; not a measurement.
{"formula": "YAu6Sn", "space_group": "C2/m", "property": "orbital make-up of the electronic states", "method": {"name": "r²SCAN, with Löwdin's projections of the states", "program": "our DFT code", "known_error": "In our tests on 61 crystals, our DFT code and VASP agreed within 0.05 eV on a centre and 1 point on a share nine times in ten, but another choice of orbitals often changes a share by 10 to 60% of itself, and typically moves a centre by 0.1 eV, or by 0.3 for an early metal's d and 0.7 for a metal's p."}, "notes": ["Our DFT code projects the states on free atoms' orbitals, made orthogonal by Löwdin's method, and our own script averages over energy, so counts and shares are approximate.", "A shell's centre is the mean energy of the middle 80% of its filled states, over all its element's atoms, and its marks are the means around their 10% and 90% points. Its count includes its share of the bonds, so a formally empty shell has one too.", "Energies are from the Fermi level, and states are counted down to −12 eV, or −17 for Y 4d, Sn 5s and Sn 5p. A shell may have gaps between its marks, so its centre is a mean and needn't be a level. Weight in a distant band can pull a mark far out, and the centre too.", "Densities of states are of both spins, and are converged to about 5%, except beside narrow peaks and in dips. Those at the Fermi level are averaged over about 0.1 eV, so beside a steep edge they take in its tail.", "The rest of the states lies in shells that aren't named, such as most elements' outer s, or in no orbital, as between the atoms. Most metals' empty p shells aren't projected on, so their neighbours' counts and shares take in part of that weight.", "The d shell of Y is wide enough to take in part of the neighbours' states, so its weight in the filled states and at the Fermi level can be too high.", "These states are calculated without spin–orbit coupling, which would split Au 5d and Sn 5p."], "structure": {"cell": {"a": 9.352, "b": 4.458, "c": 8.291, "beta": 116.43}, "sites": [["Y", "2a", 0, 0, 0], ["Au", "4i", 0.2497, 0, 0.383], ["Au", "4i", 0.2581, 0, 0.8676], ["Au", "4i", 0.4871, 0, 0.2437], ["Sn", "2c", 0, 0, 0.5]], "relaxed_in": "r²SCAN", "starting_structure": "a calculated one from the Alexandria database"}, "values": {"filled_shells": {"Y 4d": {"electrons_per_atom": 2.3, "centre_eV": -3.38, "lower_mark_eV": -6.5, "upper_mark_eV": -0.5}, "Au 5d": {"electrons_per_atom": 9.7, "centre_eV": -4.71, "lower_mark_eV": -6.2, "upper_mark_eV": -3.1}, "Sn 5s": {"electrons_per_atom": 1.7, "centre_eV": -7.32, "lower_mark_eV": -10.1, "upper_mark_eV": -1.3}, "Sn 5p": {"electrons_per_atom": 2.9, "centre_eV": -4.16, "lower_mark_eV": -7.3, "upper_mark_eV": -0.7}}, "states_at_the_fermi_level_per_eV_per_atom": 0.24, "mean_states_per_eV_per_atom_in_ranges_from_the_fermi_level": {"−1.5 to 0 eV": 0.35, "−0.3 to 0 eV": 0.25, "0 to 0.3 eV": 0.25, "0 to 1.5 eV": 0.35}, "shares_at_the_fermi_level_percent": {"Y 4d": 23, "Sn 5p": 18, "Au 5d": 17, "Sn 5s": 4, "the rest": 39}, "states_at_the_fermi_level_per_eV_per_atom_of_its_element": {"Y 4d": 0.43, "Au 5d": 0.054, "Sn 5s": 0.071, "Sn 5p": 0.33}}, "ground_state": {"method": "r²SCAN", "program": "our DFT code", "energy_above_hull_meV_per_atom": 51, "magnetic_order": "none"}, "notes_on_the_results": {"notes": ["Within 1.5 eV of the Fermi level the density of states, per eV and atom and averaged over about 0.1 eV, is highest (0.43) at −1.35 eV. Within 1.5 eV of the Fermi level it is lowest (0.23) at −0.05 eV."]}, "run_times": {"this_property": ["Our DFT code, r²SCAN single point with density of states (8 atoms, 9×9×9 k-mesh, 17×17×17 k-mesh for the density of states): 73 s on 16 vCPUs (AMD EPYC)."]}}